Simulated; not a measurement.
{"material": "amorphous WO₃", "defect": "Co in place of W", "method": "These results are calculated by density functional theory, in the hybrid HSE06 unless a key names another functional. The film is modelled by 6 periodic cells, with no surface, which were chosen from 7 for a low energy and a wide gap. First the learned potential PET-MAD-S 1.6 quenched them from the melt at about 70 K/ps, with springs to keep hot anions from pairing. r²SCAN then aged each by keeping whichever of over 100 local disturbances lowered it, and r²SCAN+rVV10 relaxed it to zero stress. Plain r²SCAN then relaxed its atoms once more. Each site is a random W atom of a cell. The film only relaxes about the defect, and isn't melted or annealed with it, so an impurity that was there during growth may be bonded otherwise. Our plane-wave PAW DFT code relaxed each charge at fixed volume and spin, first in r²SCAN (500 eV) from distorted starts and from the neighbouring charges' structures, and then in HSE06 (450 eV) from the best of those, at Γ. Spin–orbit coupling and zero-point motion are left out. Charged cells have Kumagai and Oba's correction, and vertical levels that of Gake et al., both in our own code, with the film's dielectric constants from perturbation theory in r²SCAN, at Γ in one to three of its cells.", "known_error": "In our tests, mostly on vacancies, H and main-group guests in oxides and nitrides, a site's thermodynamic level in HSE06 moved by 0.05 eV in VASP at the same structures (root mean square), by 0.2 in a cell four times as large, and by 0.2 with 60% more starts, which moved a mean of six sites by 0.1. Most hardly moved, and a few by 1 eV or more. Those starts moved HSE06's vertical levels by 0.4 eV, and formation energies in both HSE06 and r²SCAN by 0.2, apart from two sites in Si₃N₄. Where we compared them, HSE06's gaps of such cells lay from about 1.5 eV under measured ones (SiO₂ and AlN) to about 1 over (Nb₂O₅), so whether a level near an edge is in a real film's gap isn't settled.", "check_against_measurements": "In HSE06, eleven vertical levels in amorphous oxides were 0.9 eV from measured absorption, photoemission and detrapping energies (root mean square), which misses our bar of 0.6, though an absorption also has the attraction that these leave out. The error in a change was 1.2 eV, against 2.1 for predicting none. HSE06's thermodynamic levels in two silicate glasses failed against redox potentials in melts: under 80% of pairs were in order, and changes were worse than predicting none. A melt compensates each charge and these cells don't, and the errors follow the defect's charge, by about 1 eV for each unit.", "definitions": "A level is the Fermi level at which two relaxed charges are equal in energy, whatever barrier lies between them. A vertical level keeps the atoms of its first charge, and has no attraction between electron and hole. Each method's edges are its own highest filled and lowest empty levels of the same cell with nothing added. They can be tail states, and they and the film's own traps can lie on the miscoordinated atoms that a fast quench leaves. U is the level at which a charge gains an electron less that at which it loses one. It is given only at sites where every carrier is on or beside the defect, and the spin on the Co changes in both steps with no bond between anions made or broken, so its mean needn't be the difference of the mean levels. A carrier counts as spread if under about half of it lies in a sphere of 15 atoms' volume. So small a cell can't hold a shallow, hydrogen-like state. A state with no unpaired electron is spin-restricted. Each method has its own state of each charge, which is the lowest that it found, except that one with a spread carrier has to be 0.7 eV lower to count, and one with a carrier trapped elsewhere 0.5 eV. Charges that weren't tried can be lower, as the film itself can trap further carriers. A bond is any contact within 0.45 Å of the covalent radii's sum that no third atom bridges at over 80°. Formation energies have the Fermi level at the method's own valence edge, and exchange atoms with fcc Co and bcc W. They leave out what the glass itself gained, where undoing the defect shows a gain. If the Co held all the change, its formal valence would be the charge plus 6.", "charges_tried": ["0", "−1", "−2", "−3", "−4"], "charges_left_out_as_too_large_for_the_cell": ["−5"], "sites": 6, "levels": [{"charges": "0/−1", "above_valence_edge_in_hse06_ev": {"mean": 2.29, "standard_deviation": 0.67, "sites": 6}, "below_conduction_edge_in_hse06_ev": {"mean": 1.47, "standard_deviation": 0.73, "sites": 6}, "above_valence_edge_by_site_in_hse06_ev": [2.42, 2.37, 2.17, 2.13, 3.38, 1.3], "above_valence_edge_where_all_carriers_are_on_or_beside_the_defect_in_hse06_ev": {"mean": 2.28, "standard_deviation": 0.74, "sites": 5}, "above_valence_edge_in_r2scan_ev": {"mean": 1.25, "standard_deviation": 0.41, "sites": 6}, "notes_on_hse06": ["At 2 of the 6 sites the spin changes on the atoms beside the Co, and hardly on the Co itself.", "At 1 of the 6 sites a carrier lies mainly on the film's atoms beyond the defect's first neighbours at charge 0, in a trap that the film has anyway or that the defect made."]}, {"charges": "−1/−2", "above_valence_edge_in_hse06_ev": {"mean": 2.2, "standard_deviation": 0.4, "sites": 6}, "below_conduction_edge_in_hse06_ev": {"mean": 1.57, "standard_deviation": 0.36, "sites": 6}, "above_valence_edge_by_site_in_hse06_ev": [2.47, 2.26, 2.11, 2.76, 2.0, 1.6], "above_valence_edge_in_r2scan_ev": {"mean": 1.01, "standard_deviation": 0.3, "sites": 6}, "notes_on_hse06": ["At 4 of the 6 sites neither charge is the lowest anywhere in the gap."]}, {"charges": "−2/−3", "above_valence_edge_in_hse06_ev": {"mean": 1.84, "standard_deviation": 0.56, "sites": 6}, "below_conduction_edge_in_hse06_ev": {"mean": 1.93, "standard_deviation": 0.61, "sites": 6}, "above_valence_edge_by_site_in_hse06_ev": [1.72, 1.42, 1.39, 2.45, 2.64, 1.41], "above_valence_edge_in_r2scan_ev": {"mean": 1.57, "standard_deviation": 0.5, "sites": 6}, "notes_on_hse06": ["At 2 of the 6 sites the spin changes on the atoms beside the Co, and hardly on the Co itself.", "At 1 of the 6 sites neither charge is the lowest anywhere in the gap."]}, {"charges": "−3/−4", "above_valence_edge_in_hse06_ev": {"mean": 2.74, "standard_deviation": 0.64, "sites": 6}, "below_conduction_edge_in_hse06_ev": {"mean": 1.03, "standard_deviation": 0.68, "sites": 6}, "above_valence_edge_by_site_in_hse06_ev": [2.18, 2.64, 2.11, 3.32, 3.7, 2.49], "above_valence_edge_where_all_carriers_are_on_or_beside_the_defect_in_hse06_ev": {"mean": 2.55, "standard_deviation": 0.48, "sites": 5}, "above_valence_edge_in_r2scan_ev": {"mean": 2.34, "standard_deviation": 0.62, "sites": 6}, "notes_on_hse06": ["At 1 of the 6 sites it lies above the conduction edge, so charge −4 is at best metastable.", "At 1 of the 6 sites a carrier lies mainly on the film's atoms beyond the defect's first neighbours at charge −4, in a trap that the film has anyway or that the defect made."]}, {"charges": "0/−2", "above_valence_edge_in_hse06_ev": {"mean": 2.25, "standard_deviation": 0.43, "sites": 6}, "below_conduction_edge_in_hse06_ev": {"mean": 1.52, "standard_deviation": 0.46, "sites": 6}, "above_valence_edge_by_site_in_hse06_ev": [2.45, 2.31, 2.14, 2.44, 2.69, 1.45], "above_valence_edge_where_all_carriers_are_on_or_beside_the_defect_in_hse06_ev": {"mean": 2.23, "standard_deviation": 0.48, "sites": 5}, "above_valence_edge_in_r2scan_ev": {"mean": 1.13, "standard_deviation": 0.29, "sites": 6}, "notes_on_hse06": ["At 1 of the 6 sites a carrier lies mainly on the film's atoms beyond the defect's first neighbours at charge 0, in a trap that the film has anyway or that the defect made."]}, {"charges": "−1/−3", "above_valence_edge_in_hse06_ev": {"mean": 2.02, "standard_deviation": 0.4, "sites": 6}, "below_conduction_edge_in_hse06_ev": {"mean": 1.75, "standard_deviation": 0.42, "sites": 6}, "above_valence_edge_by_site_in_hse06_ev": [2.1, 1.84, 1.75, 2.6, 2.32, 1.5], "above_valence_edge_in_r2scan_ev": {"mean": 1.29, "standard_deviation": 0.35, "sites": 6}, "notes_on_hse06": ["At 1 of the 6 sites neither charge is the lowest anywhere in the gap."]}, {"charges": "0/−3", "above_valence_edge_in_hse06_ev": {"mean": 2.11, "standard_deviation": 0.44, "sites": 6}, "below_conduction_edge_in_hse06_ev": {"mean": 1.66, "standard_deviation": 0.48, "sites": 6}, "above_valence_edge_by_site_in_hse06_ev": [2.21, 2.01, 1.89, 2.44, 2.67, 1.44], "above_valence_edge_where_all_carriers_are_on_or_beside_the_defect_in_hse06_ev": {"mean": 2.13, "standard_deviation": 0.48, "sites": 5}, "above_valence_edge_in_r2scan_ev": {"mean": 1.28, "standard_deviation": 0.34, "sites": 6}, "notes_on_hse06": ["At 1 of the 6 sites a carrier lies mainly on the film's atoms beyond the defect's first neighbours at charge 0, in a trap that the film has anyway or that the defect made."]}, {"charges": "0/−4", "above_valence_edge_in_hse06_ev": {"mean": 2.27, "standard_deviation": 0.45, "sites": 6}, "below_conduction_edge_in_hse06_ev": {"mean": 1.5, "standard_deviation": 0.5, "sites": 6}, "above_valence_edge_by_site_in_hse06_ev": [2.2, 2.17, 1.95, 2.66, 2.93, 1.7], "above_valence_edge_where_all_carriers_are_on_or_beside_the_defect_in_hse06_ev": {"mean": 2.13, "standard_deviation": 0.41, "sites": 4}, "above_valence_edge_in_r2scan_ev": {"mean": 1.54, "standard_deviation": 0.39, "sites": 6}, "notes_on_hse06": ["At 1 of the 6 sites a carrier lies mainly on the film's atoms beyond the defect's first neighbours at charge 0, in a trap that the film has anyway or that the defect made.", "At 1 of the 6 sites a carrier lies mainly on the film's atoms beyond the defect's first neighbours at charge −4, in a trap that the film has anyway or that the defect made."]}], "vertical_levels": [{"from_charge": "0", "to_charge": "−1", "above_valence_edge_in_hse06_ev": {"mean": 3.56, "standard_deviation": 0.39, "sites": 4}, "below_conduction_edge_in_hse06_ev": {"mean": 0.2, "standard_deviation": 0.41, "sites": 4}, "above_valence_edge_by_site_in_hse06_ev": [3.8, null, 3.76, 3.71, null, 2.98], "notes_on_hse06": ["At 2 of the 6 sites there is no value, as a carrier lay away from the defect, the orbital nearest the gap wasn't the defect's, the changed state wasn't found on it, or a calculation failed. The mean leaves such sites out.", "At 1 of the 6 sites it lies within the conduction band."]}, {"from_charge": "−1", "to_charge": "0", "above_valence_edge_in_hse06_ev": {"mean": 0.68, "standard_deviation": 0.61, "sites": 5}, "below_conduction_edge_in_hse06_ev": {"mean": 3.09, "standard_deviation": 0.58, "sites": 5}, "above_valence_edge_by_site_in_hse06_ev": [1.31, 0.05, 0.64, 1.28, 0.12, null], "notes_on_hse06": ["At 1 of the 6 sites there is no value, as a carrier lay away from the defect, the orbital nearest the gap wasn't the defect's, the changed state wasn't found on it, or a calculation failed. The mean leaves such sites out."]}, {"from_charge": "−1", "to_charge": "−2", "above_valence_edge_in_hse06_ev": {"mean": 3.52, "standard_deviation": 0.24, "sites": 3}, "below_conduction_edge_in_hse06_ev": {"mean": 0.25, "standard_deviation": 0.31, "sites": 3}, "above_valence_edge_by_site_in_hse06_ev": [null, 3.35, null, null, 3.42, 3.79], "notes_on_hse06": ["At 3 of the 6 sites there is no value, as a carrier lay away from the defect, the orbital nearest the gap wasn't the defect's, the changed state wasn't found on it, or a calculation failed. The mean leaves such sites out.", "At 1 of the 6 sites it lies within the conduction band."]}, {"from_charge": "−2", "to_charge": "−1", "above_valence_edge_in_hse06_ev": {"mean": 0.63, "standard_deviation": 0.55, "sites": 3}, "below_conduction_edge_in_hse06_ev": {"mean": 3.26, "standard_deviation": 0.5, "sites": 3}, "above_valence_edge_by_site_in_hse06_ev": [0.21, 1.25, null, 0.41, null, null], "notes_on_hse06": ["At 3 of the 6 sites there is no value, as a carrier lay away from the defect, the orbital nearest the gap wasn't the defect's, the changed state wasn't found on it, or a calculation failed. The mean leaves such sites out."]}, {"from_charge": "−2", "to_charge": "−3", "above_valence_edge_in_hse06_ev": {"mean": 3.58, "standard_deviation": 0.48, "sites": 5}, "below_conduction_edge_in_hse06_ev": {"mean": 0.15, "standard_deviation": 0.41, "sites": 5}, "above_valence_edge_by_site_in_hse06_ev": [4.04, null, 2.97, 4.02, 3.66, 3.2], "notes_on_hse06": ["At 3 of the 6 sites it lies within the conduction band.", "At 1 of the 6 sites there is no value, as a carrier lay away from the defect, the orbital nearest the gap wasn't the defect's, the changed state wasn't found on it, or a calculation failed. The mean leaves such sites out."]}, {"from_charge": "−3", "to_charge": "−2", "above_valence_edge_in_hse06_ev": {"mean": 0.86, "standard_deviation": 0.59, "sites": 4}, "below_conduction_edge_in_hse06_ev": {"mean": 2.95, "standard_deviation": 0.72, "sites": 4}, "above_valence_edge_by_site_in_hse06_ev": [0.36, 0.4, null, 1.13, 1.57, null], "notes_on_hse06": ["At 2 of the 6 sites there is no value, as a carrier lay away from the defect, the orbital nearest the gap wasn't the defect's, the changed state wasn't found on it, or a calculation failed. The mean leaves such sites out."]}, {"from_charge": "−3", "to_charge": "−4", "above_valence_edge_in_hse06_ev": {"mean": 3.81, "standard_deviation": 0.07, "sites": 4}, "below_conduction_edge_in_hse06_ev": {"mean": -0.02, "standard_deviation": 0.13, "sites": 4}, "above_valence_edge_by_site_in_hse06_ev": [3.74, 3.91, 3.79, null, null, 3.78], "notes_on_hse06": ["At 2 of the 6 sites it lies within the conduction band.", "At 2 of the 6 sites there is no value, as a carrier lay away from the defect, the orbital nearest the gap wasn't the defect's, the changed state wasn't found on it, or a calculation failed. The mean leaves such sites out."]}, {"from_charge": "−4", "to_charge": "−3", "above_valence_edge_in_hse06_ev": {"mean": 1.42, "standard_deviation": 0.3, "sites": 5}, "below_conduction_edge_in_hse06_ev": {"mean": 2.38, "standard_deviation": 0.24, "sites": 5}, "above_valence_edge_by_site_in_hse06_ev": [1.12, 1.73, 1.07, 1.57, null, 1.59], "notes_on_hse06": ["At 1 of the 6 sites there is no value, as a carrier lay away from the defect, the orbital nearest the gap wasn't the defect's, the changed state wasn't found on it, or a calculation failed. The mean leaves such sites out."]}], "u_by_charge_in_hse06_ev": {"−3": {"mean": 0.66, "standard_deviation": 0.29, "sites": 2}}, "states_in_hse06": [{"charge": "0", "sites_by_where_its_carriers_lie": {"on or beside the defect": 5, "some trapped elsewhere in the film": 1}, "sites_where_it_is_the_lowest_of_the_charges_tried_somewhere_in_the_gap": 6, "sites_by_unpaired_electrons": {"3": 4, "1": 2}, "sites_by_element_with_most_spin": {"Co": 5, "O": 1}, "sites_with_a_new_bond_between_anions": {"O–O": 6}, "the_guests_spin_and_bonds_are_of": "the 5 of these sites with no carrier elsewhere", "spin_on_the_added_Co_where_the_state_has_unpaired_electrons": {"mean": 1.96, "standard_deviation": 1.21, "sites": 5}, "bonds_of_the_added_Co": {"O": {"mean_number": 5.2, "mean_length_angstrom": 1.93}}, "formation_energy_in_r2scan_ev": {"mean": 7.44, "standard_deviation": 0.6, "sites": 6}}, {"charge": "−1", "sites_by_where_its_carriers_lie": {"on or beside the defect": 6}, "sites_where_it_is_the_lowest_of_the_charges_tried_somewhere_in_the_gap": 2, "sites_by_unpaired_electrons": {"4": 3, "2": 2, "0": 1}, "sites_by_element_with_most_spin": {"Co": 5}, "sites_with_a_new_bond_between_anions": {"O–O": 6}, "spin_on_the_added_Co_where_the_state_has_unpaired_electrons": {"mean": 2.45, "standard_deviation": 0.61, "sites": 5}, "bonds_of_the_added_Co": {"O": {"mean_number": 5.2, "mean_length_angstrom": 1.94}}, "formation_energy_in_r2scan_ev": {"mean": 8.69, "standard_deviation": 0.26, "sites": 6}}, {"charge": "−2", "sites_by_where_its_carriers_lie": {"on or beside the defect": 6}, "sites_where_it_is_the_lowest_of_the_charges_tried_somewhere_in_the_gap": 0, "sites_by_unpaired_electrons": {"3": 3, "5": 3}, "sites_by_element_with_most_spin": {"Co": 6}, "sites_with_a_new_bond_between_anions": {"O–O": 1}, "spin_on_the_added_Co_where_the_state_has_unpaired_electrons": {"mean": 2.76, "standard_deviation": 0.52, "sites": 6}, "bonds_of_the_added_Co": {"O": {"mean_number": 5.5, "mean_length_angstrom": 1.96}}, "formation_energy_in_r2scan_ev": {"mean": 9.7, "standard_deviation": 0.37, "sites": 6}}, {"charge": "−3", "sites_by_where_its_carriers_lie": {"on or beside the defect": 6}, "sites_where_it_is_the_lowest_of_the_charges_tried_somewhere_in_the_gap": 5, "sites_by_unpaired_electrons": {"4": 6}, "sites_by_element_with_most_spin": {"Co": 6}, "spin_on_the_added_Co_where_the_state_has_unpaired_electrons": {"mean": 3.09, "standard_deviation": 0.15, "sites": 6}, "bonds_of_the_added_Co": {"O": {"mean_number": 5.3, "mean_length_angstrom": 1.97}}, "formation_energy_in_r2scan_ev": {"mean": 11.27, "standard_deviation": 0.64, "sites": 6}}, {"charge": "−4", "sites_by_where_its_carriers_lie": {"on or beside the defect": 5, "some trapped elsewhere in the film": 1}, "sites_where_it_is_the_lowest_of_the_charges_tried_somewhere_in_the_gap": 5, "sites_by_unpaired_electrons": {"3": 6}, "sites_by_element_with_most_spin": {"Co": 6}, "the_guests_spin_and_bonds_are_of": "the 5 of these sites with no carrier elsewhere", "spin_on_the_added_Co_where_the_state_has_unpaired_electrons": {"mean": 2.74, "standard_deviation": 0.02, "sites": 5}, "bonds_of_the_added_Co": {"O": {"mean_number": 5.2, "mean_length_angstrom": 2.04}}, "formation_energy_in_r2scan_ev": {"mean": 13.61, "standard_deviation": 1.15, "sites": 6}}], "film": {"cells": 6, "atoms_in_a_cell": {"O": 81, "W": 27}, "atoms_of_all_its_cells_by_number_of_bonds_in_r2scan": {"O": {"1": 110, "2": 355, "3": 20, "4": 1}, "W": {"4": 9, "5": 70, "6": 83}}, "density_in_r2scan_rvv10_g_per_cm3": 5.28, "static_dielectric_constant_in_r2scan": 15.91, "electronic_dielectric_constant_in_r2scan": 3.56, "gap_in_hse06_ev": 3.77, "gap_in_r2scan_ev": 2.71, "cells_found_to_trap_one_hole_stably_with_nothing_added_in_hse06": "6 of 6", "level_of_that_hole_above_valence_edge_in_hse06_ev": {"mean": 0.99, "standard_deviation": 0.1, "sites": 6}, "cells_found_to_trap_one_electron_stably_with_nothing_added_in_hse06": "6 of 6", "level_of_that_electron_above_valence_edge_in_hse06_ev": {"mean": 3.38, "standard_deviation": 0.18, "sites": 6}}, "run_times": ["a batch of r²SCAN relaxations in our DFT code, 231 runs (108 atoms): 14 to 1,457 s each on 16 vCPUs (AMD EPYC, Intel Xeon).", "a batch of HSE06 relaxations in our DFT code, 73 runs (108 atoms): 72 to 5,337 s each on 16 vCPUs (AMD EPYC, Intel Xeon).", "a batch of HSE06 single points in our DFT code, 6 runs (108 atoms): 780 to 5,407 s each on 16 vCPUs (AMD EPYC)."]}